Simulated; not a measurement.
{"formula": "RhIr", "space_group": "I4_1/amd", "property": "optical response and colour of a metal", "method": {"name": "r²SCAN", "program": "dft", "known_error": "In our tests on 21 metals, its reflectance near 633 nm missed the measured one by 4 percentage points in the median, but by 19 to 28 in copper, TiN and AuAl₂, and in an earlier test by 38 in VN."}, "notes": ["The spectrum is that of independent particles, without local fields or spin–orbit coupling. The free electrons' damping isn't calculated, but taken as 0.1 eV. The transitions between bands are smeared by 0.1 eV, and their lifetimes, which would smooth peaks and dips, are left out.", "A reflectance is a flat surface's at normal incidence, and the colour is that of its mirror reflection in daylight. They and ε are means over polarisations. The film is free-standing and has that mean ε, and the sunlight is AM1.5G. The sphere is far smaller than the wavelength, and a value for a range is a mean over photon energy.", "The lowest plasmon is taken as the first energy at which ε₁ rises through zero with an ε₂ under 2, or under 5 if that zero is sharp."], "values": {"unscreened_plasma_energy_of_free_electrons_eV": 8.71, "least_unscreened_plasma_energy_over_polarisations_eV": 8.0, "polarisation_of_plasmon_and_onset": "across c", "lowest_plasmon_eV": null, "interband_onset_eV": null, "reflectance_percent": {"450 nm": 77, "550 nm": 79, "633 nm": 78, "650 nm": 78}, "permittivity_at_633_nm": {"ε1": -30, "ε2": 39}, "interband_ε2": {"0.5 eV": 225, "0.75 eV": 88, "1 eV": 56, "1.25 eV": 48, "1.5 eV": 46, "2 eV": 37, "3 eV": 16, "5 eV": 4.0}, "plasmonic_quality_−ε1/ε2_at_633_nm": 0.78, "colour_CIELAB": {"L*": 91, "a*": -1, "b*": 1, "C*": 2}, "sunlight_absorbed_by_an_opaque_piece_percent": 18, "daylight_through_a_10_nm_film_percent": 8, "width_of_hyperbolic_range_eV": 0.0, "absorption_of_a_small_sphere_in_water_um2_per_um3": {"400 to 700 nm": 6.4, "700 to 1350 nm": 1.6}, "mean_interband_ε2_from_800_to_2500_nm": 77}, "structure": {"origin_choice": 2, "cell": {"a": 3.819, "c": 7.642}, "sites": [["Rh", "4a", 0, 0.75, 0.125], ["Ir", "4b", 0, 0.25, 0.375]], "relaxed_in": "r²SCAN", "starting_structure": "a calculated one from the Alexandria database"}, "ground_state": {"method": "r²SCAN", "program": "dft", "energy_above_hull_meV_per_atom": 0, "magnetic_order": "none"}, "notes_on_the_results": {"notes": ["The free electrons' plasma energy is 8.71 eV (9.0 across c and 8.0 along c). The plasmon is given for light polarised across c, where the crystal conducts best. That polarisation's ε₁ first rises through zero at 8.92 eV, but with an ε₂ of 2.2 that is too damped to count as a plasmon. With such a loss a zero counts only if its width is under a fifth of its energy, and this one's width is 3.15 eV. That polarisation has no plasmon up to 24 eV.", "Up to 8 eV, the mean ε₂ of the transitions between bands has a local peak of 3.2 at 7.4 eV. For light polarised across c, the ε₂ of the transitions between bands is already over 1 at 0.3 eV, the lowest energy that is looked at, so no onset is given.", "The absorption of a small sphere of it in water has no strong, clear peak between 0.5 and 5 eV, but rises to 58 μm² per μm³ by 5 eV. The sphere's plasmon needs ε₁ near −3.5 and a small ε₂."]}, "run_times": {"this_property": ["r²SCAN single point with independent-particle optics (4 atoms, 1,024 k-points, 74 bands, k·p interpolation between the k-points): 83 s on 4 vCPUs (Intel Xeon)."]}}